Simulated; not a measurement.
{"material": "amorphous SiO₂/largely crystalline HfO₂ with an oxide layer of 75% La and 25% P", "family": "dipole layers between amorphous silica and largely crystalline hafnia", "design": {"dopant": "La", "codopant": "P", "share": 25}, "added_cations_1e14_per_cm2": {"La": 5.44, "P": 1.81}, "method": "Learned potentials made this structure. NEP89 quenched the two films, and PET-MAD relaxed them, and then, with every mass set to 25 u, melted the middle of the stack at 5000 K, held it at 3200 K for 4.5 ps, cooled it to 1400 K in 9 ps and then to 100 K, and relaxed it. r²SCAN at 500 eV (PAW, Γ point, dipole correction) then relaxed it for up to 12 steps, towards 0.12 eV/Å. Atoms tagged 0 stayed where the potentials put them, and those tagged 2 moved as one body. The undoped stacks' and crystalline oxides' values were calculated beforehand in the DFT code, with the same PAW files. A threshold shift is the vacuum step of a blank, which is the same stack with a layer of HfO₂, less this stack's. In trials with P alone, no chain of bonds joined the silica to the hafnia in 3 of 16 cells. The shift of such a cell is that of two separate faces with the oxide between them, and not of a bonded gate stack.", "check_against_measurements": "This method missed its check: for six elements, differences between mean shifts were 0.32 V off, where 0.25 was allowed and predicting no change gives 0.44. That supports a large change's direction, and not its size. The other quantities are unchecked. No measured shift was compared for P.", "limits": "There is no silicon channel, gate metal or fixed charge, and the layer was put at the interface by hand. The potentials have no explicit long-range electrostatics. PET-MAD's energies favour large dipoles more than r²SCAN's do, so it probably exaggerates differences between layers. The slab's free faces can set its gap. The melt's height is fixed by an assumed volume for each oxide, which the added thickness mostly repeats.", "note": "This is one small glass. Its step scatters from glass to glass by 0.6 to 1.2 V, depending on the layer, so only the mean of many is a prediction. A state's shares are as the DFT code divides it among the atoms, and another division would give other shares.", "zero_of_the_shifts": "The blank only adds HfO₂ to HfO₂, which should shift nothing, yet its vacuum step lies 0.26 ± 0.05 V from that of the stack with no layer, for an unknown cause. So the zero of these shifts is unsure by about that much, and those from the blank were mostly more negative than the measured ones.", "threshold_shift_of_all_cells_V": {"mean": -0.515, "standard_error": 0.074, "cells": 128, "mean_from_the_stack_with_no_layer": -0.25}, "r2SCAN": {"vacuum_step_hafnia_less_silica_eV": -1.597, "slab_gap_eV": 3.951, "highest_filled_state_shares": {"O": 0.94, "Si": 0.04, "Hf": 0.0, "La": 0.03, "P": 0.0}, "lowest_empty_state_shares": {"O": 0.42, "Si": 0.0, "Hf": 0.56, "La": 0.01, "P": 0.01}, "threshold_shift_V": -0.02, "largest_force_left_eV_per_angstrom": 0.091, "dopants": {"La": {"effective_coordination_number": 5.02, "oxygen_bond_angstrom": 2.408, "share_of_its_oxygens_on_Si": 0.46, "share_of_its_oxygens_on_Hf": 0.5}, "P": {"effective_coordination_number": 3.94, "oxygen_bond_angstrom": 1.541, "share_of_its_oxygens_on_Si": 0.0, "share_of_its_oxygens_on_Hf": 0.62}}, "Si_O_Si_bridges": 41, "oxygens_on_one_Si": 13, "O_O_bonds": 0}, "structure_from_the_learned_potentials": {"cell_angstrom": [10.5, 10.5, 30.0], "elements": "O O O O Si O Si O O O O O Si O O Si Si Si O Si Si O O O Si O Si O O Si O O O Si O O O O O Si Si O O Si O O O O O Si Si O O O O O O Si Si O Si O O O Si Si O O Si O O Si O O Hf Hf O O O O O O O O O Hf Hf O Hf O Hf Hf Hf Hf O O Hf O Hf O O O O O O O O Hf Hf O Hf Hf Hf O O O Hf O O O O O O Hf O Hf O O O O O O Hf Hf O O O Hf O O O O Hf Hf La O P La O O O O La O P O La O O O O O La O La O", "tags": "1011000011011110101110010000111011011111000100010111010000001110010100101121121211222112121112222122121112122222112222212112111112122121111222121111111111111111111111", "positions_angstrom": [[4.535, 8.014, 10.344], [8.443, 6.073, 7.955], [10.036, 7.006, 15.004], [5.383, 9.788, 12.237], [9.724, 2.888, 8.436], [2.887, 0.908, 8.141], [4.263, 3.494, 7.108], [10.034, 6.24, 5.945], [0.869, 9.266, 10.194], [3.24, 1.906, 12.902], [4.219, 4.968, 6.442], [10.295, 6.526, 10.324], [3.476, 1.808, 9.396], [5.704, 5.717, 9.49], [3.878, 4.821, 13.691], [7.697, 0.242, 5.966], [1.904, 2.024, 12.023], [8.454, 5.959, 6.322], [7.114, 1.182, 11.433], [4.426, 5.672, 12.485], [6.6, 4.924, 10.566], [3.634, 6.554, 8.303], [2.22, 6.694, 6.139], [8.664, 3.12, 12.09], [1.938, 1.7, 7.054], [7.77, 4.581, 5.731], [6.352, 8.117, 6.225], [4.83, 7.526, 6.081], [8.093, 5.551, 10.539], [5.915, 0.263, 10.895], [6.818, 3.373, 10.154], [3.028, 2.708, 6.352], [8.906, 8.825, 9.146], [9.265, 5.792, 9.359], [8.655, 2.882, 7.249], [9.066, 2.009, 9.668], [2.825, 9.188, 11.955], [8.07, 0.178, 18.236], [1.051, 0.612, 12.109], [7.985, 2.427, 10.819], [7.491, 9.409, 8.609], [9.236, 10.458, 5.522], [0.541, 7.594, 8.04], [1.241, 9.548, 11.749], [6.641, 9.567, 5.493], [3.904, 3.24, 8.701], [10.012, 4.357, 9.071], [6.596, 9.742, 9.89], [6.643, 8.289, 7.808], [4.305, 6.496, 9.756], [9.559, 5.521, 15.581], [4.694, 1.019, 10.17], [7.672, 0.173, 7.6], [0.42, 8.623, 12.775], [0.144, 10.117, 7.807], [0.609, 8.67, 5.638], [5.844, 3.1, 6.937], [0.024, 8.908, 8.888], [0.727, 7.261, 6.439], [7.322, 1.73, 5.414], [5.75, 10.136, 14.174], [0.988, 3.287, 12.428], [3.587, 5.726, 11.029], [1.306, 0.767, 5.882], [0.179, 10.134, 6.177], [4.256, 8.517, 11.862], [0.671, 2.4, 7.855], [9.024, 4.598, 14.375], [3.73, 6.478, 6.706], [7.495, 7.1, 5.68], [2.326, 2.147, 10.443], [7.357, 3.101, 6.32], [0.134, 6.838, 18.694], [1.93, 2.126, 19.733], [7.414, 7.194, 24.158], [0.814, 3.592, 20.501], [9.356, 0.144, 14.118], [8.562, 1.944, 24.586], [1.55, 9.108, 15.561], [8.888, 3.695, 22.773], [10.256, 3.921, 18.867], [10.212, 9.307, 20.835], [3.312, 5.44, 24.584], [0.914, 3.691, 22.58], [0.875, 8.943, 24.539], [1.335, 0.144, 20.201], [8.83, 0.242, 20.235], [8.564, 8.942, 24.586], [6.382, 3.638, 20.474], [6.163, 3.696, 22.574], [3.816, 8.804, 19.134], [3.037, 10.109, 16.352], [1.182, 7.005, 20.388], [7.415, 3.694, 24.16], [3.318, 8.947, 24.582], [6.122, 8.945, 24.527], [4.754, 8.946, 23.053], [5.782, 5.442, 17.072], [10.006, 8.944, 23.064], [3.317, 1.944, 24.582], [6.589, 8.959, 14.826], [3.634, 3.694, 22.765], [7.406, 1.725, 20.418], [5.155, 3.681, 18.681], [2.221, 5.144, 20.388], [3.638, 7.194, 22.773], [0.462, 4.854, 16.124], [4.754, 1.946, 23.053], [7.417, 0.193, 24.159], [0.873, 1.945, 24.541], [10.005, 1.945, 23.065], [2.167, 3.692, 24.163], [5.84, 0.324, 20.437], [7.419, 9.369, 20.605], [8.887, 7.197, 22.768], [6.117, 5.445, 24.53], [2.167, 7.194, 24.164], [6.164, 7.192, 22.572], [0.916, 7.197, 22.579], [4.956, 5.167, 20.893], [3.637, 0.197, 22.766], [10.209, 5.535, 20.928], [10.379, 0.338, 18.683], [2.172, 0.194, 24.165], [4.012, 8.434, 17.008], [6.641, 7.376, 20.472], [7.524, 5.433, 20.535], [10.177, 1.749, 20.96], [4.938, 2.054, 20.956], [0.87, 5.448, 24.531], [4.55, 7.296, 12.879], [8.56, 5.447, 24.583], [4.751, 5.444, 23.055], [8.967, 5.599, 18.949], [6.121, 1.947, 24.526], [4.942, 8.939, 20.943], [2.265, 8.89, 20.594], [3.855, 5.397, 19.15], [7.838, 7.355, 18.861], [8.89, 0.194, 22.774], [0.916, 0.193, 22.584], [6.165, 0.193, 22.573], [10.274, 9.027, 14.624], [10.001, 5.447, 23.059], [6.545, 7.712, 16.914], [7.469, 3.988, 18.453], [9.379, 0.23, 17.431], [8.466, 2.103, 14.326], [8.59, 5.817, 16.848], [5.157, 10.27, 18.697], [5.93, 5.123, 12.036], [9.624, 1.498, 16.614], [4.312, 2.673, 14.622], [2.812, 4.757, 17.547], [6.214, 4.04, 17.517], [9.544, 9.437, 16.651], [1.289, 2.914, 17.289], [2.408, 10.162, 18.392], [6.256, 3.061, 16.375], [2.83, 1.633, 16.171], [5.198, 7.128, 19.085], [6.318, 1.138, 14.096], [1.7, 6.741, 16.783], [4.255, 10.265, 14.741], [10.158, 5.033, 12.211], [2.673, 7.071, 18.906]]}, "structure_after_r2SCAN": {"cell_angstrom": [10.5, 10.5, 30.0], "elements": "O O O O Si O Si O O O O O Si O O Si Si Si O Si Si O O O Si O Si O O Si O O O Si O O O O O Si Si O O Si O O O O O Si Si O O O O O O Si Si O Si O O O Si Si O O Si O O Si O O Hf Hf O O O O O O O O O Hf Hf O Hf O Hf Hf Hf Hf O O Hf O Hf O O O O O O O O Hf Hf O Hf Hf Hf O O O Hf O O O O O O Hf O Hf O O O O O O Hf Hf O O O Hf O O O O Hf Hf La O P La O O O O La O P O La O O O O O La O La O", "tags": "1011000011011110101110010000111011011111000100010111010000001110010100101121121211222112121112222122121112122222112222212112111112122121111222121111111111111111111111", "positions_angstrom": [[4.514, 8.113, 10.282], [8.443, 6.073, 7.955], [9.775, 7.283, 14.824], [5.341, 9.883, 12.177], [9.724, 2.888, 8.436], [2.887, 0.908, 8.141], [4.263, 3.494, 7.108], [10.034, 6.24, 5.945], [0.92, 9.3, 10.145], [3.301, 1.972, 12.713], [4.219, 4.968, 6.442], [10.314, 6.556, 10.277], [3.433, 1.831, 9.383], [5.737, 5.819, 9.485], [3.795, 4.968, 13.624], [7.697, 0.242, 5.966], [1.893, 2.066, 11.962], [8.454, 5.959, 6.322], [7.078, 1.273, 11.369], [4.438, 5.752, 12.426], [6.619, 4.978, 10.535], [3.634, 6.554, 8.303], [2.22, 6.694, 6.139], [8.658, 3.223, 11.978], [1.938, 1.7, 7.054], [7.77, 4.581, 5.731], [6.352, 8.117, 6.225], [4.83, 7.526, 6.081], [8.104, 5.618, 10.534], [5.899, 0.333, 10.839], [6.845, 3.45, 10.047], [3.028, 2.708, 6.352], [8.905, 8.827, 9.154], [9.27, 5.8, 9.342], [8.655, 2.882, 7.249], [9.068, 1.99, 9.641], [2.794, 9.161, 11.979], [7.856, 0.568, 17.938], [1.082, 0.639, 12.09], [7.977, 2.482, 10.742], [7.491, 9.409, 8.609], [9.236, 10.458, 5.522], [0.541, 7.594, 8.04], [1.235, 9.581, 11.705], [6.641, 9.567, 5.493], [3.904, 3.24, 8.701], [10.012, 4.357, 9.071], [6.598, 9.782, 9.881], [6.643, 8.289, 7.808], [4.328, 6.577, 9.73], [9.336, 5.788, 15.354], [4.65, 1.047, 10.144], [7.672, 0.173, 7.6], [0.307, 8.684, 12.652], [0.144, 10.117, 7.807], [0.609, 8.67, 5.638], [5.844, 3.1, 6.937], [0.024, 8.908, 8.888], [0.727, 7.261, 6.439], [7.322, 1.73, 5.414], [5.638, 10.313, 14.002], [0.987, 3.303, 12.457], [3.596, 5.817, 10.99], [1.306, 0.767, 5.882], [0.179, 10.134, 6.177], [4.251, 8.578, 11.811], [0.671, 2.4, 7.855], [8.789, 4.862, 14.159], [3.73, 6.478, 6.706], [7.495, 7.1, 5.68], [2.234, 2.191, 10.365], [7.357, 3.101, 6.32], [-0.064, 7.131, 18.417], [1.708, 2.401, 19.427], [7.192, 7.503, 23.858], [0.602, 3.862, 20.199], [9.138, 0.369, 13.822], [8.34, 2.253, 24.286], [1.311, 9.39, 15.323], [8.666, 4.004, 22.473], [10.074, 4.22, 18.561], [9.988, 9.618, 20.551], [3.09, 5.749, 24.283], [0.693, 4.0, 22.28], [0.654, 9.252, 24.238], [1.124, 0.41, 19.906], [8.604, 0.562, 19.949], [8.342, 9.251, 24.286], [6.176, 3.931, 20.194], [5.941, 4.005, 22.273], [3.606, 9.073, 18.851], [2.831, 10.344, 16.099], [0.979, 7.285, 20.101], [7.193, 4.003, 23.859], [3.096, 9.256, 24.282], [5.9, 9.254, 24.227], [4.532, 9.255, 22.752], [5.612, 5.644, 16.75], [9.784, 9.254, 22.764], [3.095, 2.254, 24.282], [6.527, 9.174, 14.652], [3.412, 4.003, 22.465], [7.178, 2.035, 20.138], [4.967, 3.939, 18.392], [2.003, 5.409, 20.096], [3.416, 7.504, 22.473], [0.27, 5.135, 15.819], [4.532, 2.255, 22.752], [7.196, 0.502, 23.859], [0.651, 2.255, 24.24], [9.783, 2.254, 22.765], [1.945, 4.002, 23.863], [5.606, 0.628, 20.125], [7.194, 9.688, 20.281], [8.665, 7.506, 22.468], [5.895, 5.754, 24.23], [1.945, 7.503, 23.863], [5.942, 7.502, 22.271], [0.694, 7.506, 22.279], [4.733, 5.457, 20.604], [3.415, 0.506, 22.466], [9.99, 5.828, 20.632], [10.166, 0.61, 18.407], [1.95, 0.503, 23.864], [3.751, 8.638, 16.754], [6.434, 7.676, 20.179], [7.313, 5.739, 20.28], [9.949, 2.069, 20.667], [4.713, 2.355, 20.66], [0.648, 5.758, 24.231], [4.632, 7.367, 12.806], [8.338, 5.756, 24.282], [4.529, 5.753, 22.754], [8.771, 5.886, 18.714], [5.899, 2.256, 24.226], [4.729, 9.241, 20.643], [2.056, 9.173, 20.326], [3.641, 5.664, 18.872], [7.661, 7.653, 18.603], [8.668, 0.503, 22.473], [0.694, 0.502, 22.283], [5.943, 0.502, 22.273], [10.028, 9.275, 14.395], [9.779, 5.756, 22.758], [6.377, 7.891, 16.632], [7.284, 4.266, 18.225], [9.178, 0.524, 17.165], [8.263, 2.336, 14.179], [8.376, 6.05, 16.628], [4.889, 10.584, 18.395], [5.909, 5.108, 12.001], [9.496, 1.766, 16.327], [4.224, 2.822, 14.488], [2.611, 5.036, 17.267], [6.057, 4.276, 17.261], [9.295, 9.719, 16.407], [1.109, 3.2, 16.988], [2.171, 10.404, 18.113], [6.171, 3.259, 16.156], [2.629, 1.856, 15.916], [5.012, 7.399, 18.789], [6.163, 1.326, 13.936], [1.504, 7.044, 16.515], [4.151, 10.405, 14.586], [10.199, 5.106, 12.153], [2.477, 7.337, 18.661]]}, "run_times": ["melt and quench of 2 cells with the learned potential PET-MAD, 64 runs (166 atoms): 2,518 to 6,995 s each on 4 vCPUs (AMD EPYC, Intel Xeon).", "r²SCAN relaxation, 128 runs (166 atoms): 120 to 967 s each on 16 vCPUs (AMD EPYC, Intel Xeon).", "HSE06 single point, 4 runs (166 atoms): 465 to 1,938 s each on 16 vCPUs (AMD EPYC, Intel Xeon)."]}